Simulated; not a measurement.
{"series": "Ions by the loss of NtBu from Mo(NtBu)2(OH)ₙ, in the gas", "what_changes": "the number of OH ligands, n", "about": "These values are gathered from the members' own records, and the series may have further members that aren't given here. A pair of members is compared in the methods that have both. The methods disagree on it if two put it in opposite orders, each by more than any stated margin, and it's otherwise too close to tell if one is within that margin. Signs are counted likewise. A percentage is null where the mean size is within the margin. Agreement between methods doesn't show that they're right.", "quantities": [{"quantity": "the threshold at 0 K of dissociative attachment, with the electron on what is lost, in eV", "methods_and_checks": ["A threshold is the least energy that an electron has to bring for the parts at rest, with no barrier or resonance calculated, and a negative one means that the step gives out energy. Single points in PySCF, in a triple-zeta basis with diffuse functions (quadruple zeta for CCSD(T)), on ωB97X-D3(BJ) structures, with a shared spin–orbit shift and, unless the value is vertical, zero-point energy. A member may never have been made. Each ion has the lowest form that any start reached. Other isomers weren't searched for, and may lie lower. Thresholds of attachment aren't checked against measurements."], "members": [{"member": "e⁻ + Mo(NtBu)2 → Mo(NtBu) + NtBu⁻", "note": "The methods disagree on the spin of Mo(NtBu)2: the singlet is lower in B2GP-PLYP-D3(BJ), by up to 0.08 eV. The relaxed Mo(NtBu)2 is taken as the triplet in every method. The methods disagree on the spin of Mo(NtBu): the quintet is lower in PBE0-D3(BJ) and r²SCAN-D4, by up to 0.35 eV. The relaxed Mo(NtBu) is taken as the triplet in every method. Its own record has more doubts.", "ωB97M-V": 4.27, "PBE0-D3(BJ)": 4.59, "r²SCAN-D4": 4.77, "B2GP-PLYP-D3(BJ)": 4.87}, {"member": "e⁻ + Mo(NtBu)2(OH) → Mo(NtBu)(OH) + NtBu⁻", "ωB97M-V": 4.07, "PBE0-D3(BJ)": 4.1, "r²SCAN-D4": 4.15, "B2GP-PLYP-D3(BJ)": 4.62}, {"member": "e⁻ + Mo(NtBu)2(OH)2 → Mo(NtBu)(OH)2 + NtBu⁻", "note": "The methods disagree on the spin of Mo(NtBu)(OH)2: the triplet is lower in PBE0-D3(BJ) and r²SCAN-D4, by up to 0.09 eV. The relaxed Mo(NtBu)(OH)2 is taken as the singlet in every method. ωB97M-V lies 0.33 eV outside the other functionals' range for this value, so the main value is unsure. In smaller compounds of transition metals where it did so, CCSD(T) usually lay towards the others.", "ωB97M-V": 4.09, "PBE0-D3(BJ)": 4.42, "r²SCAN-D4": 4.46, "B2GP-PLYP-D3(BJ)": 4.82}], "agreement": {"margin": 0.05, "all methods": {"on_each_member's_sign": {"agree": 3, "disagree": 0}, "on_each_pair's_order": {"agree": 1, "disagree": 0, "too_close_to_tell": 2}}, "PBE0-D3(BJ) against ωB97M-V": {"on_each_member's_sign": {"agree": 3, "disagree": 0}, "on_each_pair's_order": {"agree": 2, "disagree": 0, "too_close_to_tell": 1}, "mean_difference": 0.227, "mean_absolute_difference_as_percent_of_the_mean_size": 5.5, "mean_absolute_difference_in_changes_between_members_as_percent_of_their_mean_size": 150.0}, "r²SCAN-D4 against ωB97M-V": {"on_each_member's_sign": {"agree": 3, "disagree": 0}, "on_each_pair's_order": {"agree": 2, "disagree": 0, "too_close_to_tell": 1}, "mean_difference": 0.317, "mean_absolute_difference_as_percent_of_the_mean_size": 7.6, "mean_absolute_difference_in_changes_between_members_as_percent_of_their_mean_size": 210.0}, "B2GP-PLYP-D3(BJ) against ωB97M-V": {"on_each_member's_sign": {"agree": 3, "disagree": 0}, "on_each_pair's_order": {"agree": 1, "disagree": 0, "too_close_to_tell": 2}, "mean_difference": 0.627, "mean_absolute_difference_as_percent_of_the_mean_size": 15.1, "mean_absolute_difference_in_changes_between_members_as_percent_of_their_mean_size": 90.0}}}, {"quantity": "the threshold at 0 K of dissociative ionisation, in eV", "methods_and_checks": ["A threshold is the least energy that an electron has to bring for the parts at rest, with no barrier or resonance calculated, and a negative one means that the step gives out energy. Single points in PySCF, in a triple-zeta basis with diffuse functions (quadruple zeta for CCSD(T)), on ωB97X-D3(BJ) structures, with a shared spin–orbit shift and, unless the value is vertical, zero-point energy. A member may never have been made. Each ion has the lowest form that any start reached. Other isomers weren't searched for, and may lie lower. The check that follows covers only the members that are marked as within it. On 16 measured thresholds of dissociative ionisation (of halomethanes, three hydrides and three carbonyls), ωB97M-V is off by a mean of 0.25 eV (2.1%), which passes the limit of 3% that was set beforehand, as do its trends."], "members": [{"member": "e⁻ + Mo(NtBu)2 → Mo(NtBu)⁺ + NtBu + 2 e⁻", "note": "The methods disagree on the spin of Mo(NtBu)2: the singlet is lower in B2GP-PLYP-D3(BJ), by up to 0.08 eV. The relaxed Mo(NtBu)2 is taken as the triplet in every method. In the reference determinant of B2GP-PLYP-D3(BJ), Mo(NtBu)⁺ is a mixture of spins (⟨S²⟩ is 4.16, against 3.75 for a pure quartet), which makes B2GP-PLYP-D3(BJ) less sure.", "ωB97M-V": 10.54, "PBE0-D3(BJ)": 10.45, "r²SCAN-D4": 10.57, "B2GP-PLYP-D3(BJ)": 11.12}, {"member": "e⁻ + Mo(NtBu)2(OH) → Mo(NtBu)(OH)⁺ + NtBu + 2 e⁻", "note": "In the reference determinant of B2GP-PLYP-D3(BJ), Mo(NtBu)(OH)⁺ is a mixture of spins (⟨S²⟩ is 2.24, against 2.00 for a pure triplet), which makes B2GP-PLYP-D3(BJ) less sure.", "ωB97M-V": 11.33, "PBE0-D3(BJ)": 11.28, "r²SCAN-D4": 11.35, "B2GP-PLYP-D3(BJ)": 11.85}, {"member": "e⁻ + Mo(NtBu)2(OH)2 → Mo(NtBu)(OH)2⁺ + NtBu + 2 e⁻", "ωB97M-V": 11.17, "PBE0-D3(BJ)": 11.16, "r²SCAN-D4": 11.18, "B2GP-PLYP-D3(BJ)": 11.7}], "agreement": {"margin": 0.05, "all methods": {"on_each_member's_sign": {"agree": 3, "disagree": 0}, "on_each_pair's_order": {"agree": 3, "disagree": 0}}, "PBE0-D3(BJ) against ωB97M-V": {"on_each_member's_sign": {"agree": 3, "disagree": 0}, "on_each_pair's_order": {"agree": 3, "disagree": 0}, "mean_difference": -0.05, "mean_absolute_difference_as_percent_of_the_mean_size": 0.5, "mean_absolute_difference_in_changes_between_members_as_percent_of_their_mean_size": 10.1}, "r²SCAN-D4 against ωB97M-V": {"on_each_member's_sign": {"agree": 3, "disagree": 0}, "on_each_pair's_order": {"agree": 3, "disagree": 0}, "mean_difference": 0.02, "mean_absolute_difference_as_percent_of_the_mean_size": 0.2, "mean_absolute_difference_in_changes_between_members_as_percent_of_their_mean_size": 2.5}, "B2GP-PLYP-D3(BJ) against ωB97M-V": {"on_each_member's_sign": {"agree": 3, "disagree": 0}, "on_each_pair's_order": {"agree": 3, "disagree": 0}, "mean_difference": 0.543, "mean_absolute_difference_as_percent_of_the_mean_size": 4.9, "mean_absolute_difference_in_changes_between_members_as_percent_of_their_mean_size": 7.6}}}, {"quantity": "the threshold at 0 K of dissociative attachment, with the electron on what remains, in eV", "methods_and_checks": ["A threshold is the least energy that an electron has to bring for the parts at rest, with no barrier or resonance calculated, and a negative one means that the step gives out energy. Single points in PySCF, in a triple-zeta basis with diffuse functions (quadruple zeta for CCSD(T)), on ωB97X-D3(BJ) structures, with a shared spin–orbit shift and, unless the value is vertical, zero-point energy. A member may never have been made. Each ion has the lowest form that any start reached. Other isomers weren't searched for, and may lie lower. Thresholds of attachment aren't checked against measurements."], "members": [{"member": "e⁻ + Mo(NtBu)2 → Mo(NtBu)⁻ + NtBu", "note": "The methods disagree on the spin of Mo(NtBu)2: the singlet is lower in B2GP-PLYP-D3(BJ), by up to 0.08 eV. The relaxed Mo(NtBu)2 is taken as the triplet in every method. In the reference determinant of B2GP-PLYP-D3(BJ), Mo(NtBu)⁻ is a mixture of spins (⟨S²⟩ is 4.26, against 3.75 for a pure quartet), which makes B2GP-PLYP-D3(BJ) less sure.", "ωB97M-V": 3.75, "PBE0-D3(BJ)": 3.94, "r²SCAN-D4": 4.03, "B2GP-PLYP-D3(BJ)": 4.5}, {"member": "e⁻ + Mo(NtBu)2(OH) → Mo(NtBu)(OH)⁻ + NtBu", "note": "In the reference determinant of B2GP-PLYP-D3(BJ), Mo(NtBu)(OH)⁻ is a mixture of spins (⟨S²⟩ is 2.21, against 2.00 for a pure triplet), which makes B2GP-PLYP-D3(BJ) less sure.", "ωB97M-V": 3.38, "PBE0-D3(BJ)": 3.66, "r²SCAN-D4": 3.87, "B2GP-PLYP-D3(BJ)": 3.98}, {"member": "e⁻ + Mo(NtBu)2(OH)2 → Mo(NtBu)(OH)2⁻ + NtBu", "ωB97M-V": 3.45, "PBE0-D3(BJ)": 3.69, "r²SCAN-D4": 3.83, "B2GP-PLYP-D3(BJ)": 4.21}], "agreement": {"margin": 0.05, "all methods": {"on_each_member's_sign": {"agree": 3, "disagree": 0}, "on_each_pair's_order": {"agree": 2, "disagree": 0, "too_close_to_tell": 1}}, "PBE0-D3(BJ) against ωB97M-V": {"on_each_member's_sign": {"agree": 3, "disagree": 0}, "on_each_pair's_order": {"agree": 2, "disagree": 0, "too_close_to_tell": 1}, "mean_difference": 0.237, "mean_absolute_difference_as_percent_of_the_mean_size": 6.7, "mean_absolute_difference_in_changes_between_members_as_percent_of_their_mean_size": 24.3}, "r²SCAN-D4 against ωB97M-V": {"on_each_member's_sign": {"agree": 3, "disagree": 0}, "on_each_pair's_order": {"agree": 2, "disagree": 0, "too_close_to_tell": 1}, "mean_difference": 0.383, "mean_absolute_difference_as_percent_of_the_mean_size": 10.9, "mean_absolute_difference_in_changes_between_members_as_percent_of_their_mean_size": 56.8}, "B2GP-PLYP-D3(BJ) against ωB97M-V": {"on_each_member's_sign": {"agree": 3, "disagree": 0}, "on_each_pair's_order": {"agree": 3, "disagree": 0}, "mean_difference": 0.703, "mean_absolute_difference_as_percent_of_the_mean_size": 19.9, "mean_absolute_difference_in_changes_between_members_as_percent_of_their_mean_size": 43.2}}}]}